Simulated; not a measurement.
{"formula": "YB2C2", "space_group": "P4/mbm", "property": "optical response and colour of a metal", "method": {"name": "r²SCAN", "program": "dft", "known_error": "In our tests on 21 metals, its reflectance near 633 nm missed the measured one by 4 percentage points in the median, but by 19 to 28 in copper, TiN and AuAl₂, and in an earlier test by 38 in VN."}, "notes": ["The spectrum is that of independent particles, without local fields or spin–orbit coupling. The free electrons' damping isn't calculated, but taken as 0.1 eV. The transitions between bands are smeared by 0.1 eV, and their lifetimes, which would smooth peaks and dips, are left out.", "A reflectance is a flat surface's at normal incidence, and the colour is that of its mirror reflection in daylight. They and ε are means over polarisations. The film is free-standing and has that mean ε, and the sunlight is AM1.5G. The sphere is far smaller than the wavelength, and a value for a range is a mean over photon energy. The dip is the lowest clear local minimum from 390 to 750 nm, and its place is only rough.", "The lowest plasmon is taken as the first energy at which ε₁ rises through zero with an ε₂ under 2, or under 5 if that zero is sharp. The strongest peak of energy loss can lie far higher."], "structure": {"cell": {"a": 5.336, "c": 3.578}, "sites": [["Y", "2a", 0, 0, 0], ["B", "4h", 0.1366, 0.6366, 0.5], ["C", "4h", 0.338, 0.838, 0.5]], "relaxed_in": "r²SCAN", "starting_structure": "a calculated one from the Materials Project"}, "values": {"unscreened_plasma_energy_of_free_electrons_eV": 5.22, "polarisation_of_plasmon_and_onset": "none, as they are those of the mean ε", "lowest_plasmon_eV": 1.66, "interband_onset_eV": null, "width_of_clear_window_above_plasmon_eV": 0.0, "reflectance_percent": {"450 nm": 20, "550 nm": 21, "633 nm": 43, "650 nm": 46}, "permittivity_at_633_nm": {"ε1": -0.18, "ε2": 5.9}, "dip_in_reflectance": {"wavelength_nm": 460, "reflectance_percent": 20}, "interband_ε2": {"0.5 eV": 19, "0.75 eV": 13, "1 eV": 4.1, "1.25 eV": 2.0, "1.5 eV": 1.2, "2 eV": 5.0, "3 eV": 4.8, "5 eV": 4.6}, "plasmonic_quality_−ε1/ε2_at_633_nm": 0.03, "colour_CIELAB": {"L*": 57, "a*": 16, "b*": 8, "C*": 18}, "sunlight_absorbed_by_an_opaque_piece_percent": 48, "daylight_through_a_10_nm_film_percent": 65, "width_of_hyperbolic_range_eV": 0.13, "absorption_of_a_small_sphere_in_water_um2_per_um3": {"400 to 700 nm": 24, "700 to 1350 nm": 15}, "mean_interband_ε2_from_800_to_2500_nm": 7.2}, "ground_state": {"method": "r²SCAN", "program": "dft", "energy_above_hull_meV_per_atom": 0, "magnetic_order": "none"}, "notes_on_the_results": {"notes": ["With the transitions between bands, the lowest plasmon lies at 1.66 eV, where the mean ε₁ rises through zero and ε₂, with the free electrons' part, is 2.7. With such a loss a zero counts only if its width is under a fifth of its energy, and this one's is 0.22 eV, which depends on the assumed damping. By axis, the lowest plasmons are: 1.53 eV across c and none under 8 eV (a zero at 2.17 eV is too damped) along c.", "Up to 8 eV, the mean ε₂ of the transitions between bands has local peaks of 20 at 0.6 eV, 6.0 at 1.9 eV and 6.8 at 4.2 eV. It is already over 1 at 0.3 eV, the lowest energy that is looked at, so no onset is given. It is over 1 at the plasmon, so no clear window, in which it would stay under 1, opens there.", "At 633 nm, by axis, ε is 0.99 + 8.0i across c and −2.5 + 1.8i along c. Depending on the polarisation, it reflects 36% across c and 58% along c, a contrast of 22 points.", "Between 0.5 and 5 eV, a small sphere of it in water absorbs with its most prominent peak at 1.40 eV, where its cross-section for each volume is 57 μm² per μm³ and ε is −3.5 + 1.8i for the polarisation that absorbs most. The sphere's plasmon needs ε₁ near −3.5 and a small ε₂.", "From 1.60 eV to 1.73 eV the crystal is hyperbolic: ε₁ is negative for one polarisation and positive for another, and in both larger in size than ε₂. The loss matters least at 1.64 eV, where ε is 3.3 + 2.6i across c and −7.8 + 2.1i along c. Its lower end is set by the positive ε₁, where ε is 1.9 + 2.0i across c. Its upper end is set by the positive ε₁, where ε is 5.2 + 5.4i across c."]}, "run_times": {"this_property": ["r²SCAN single point with independent-particle optics (10 atoms, 588 k-points, 45 empty bands): 3.1 min on 4 vCPUs (AMD EPYC)."]}}